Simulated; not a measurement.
{"formula": "Au(H5O2)(NO3)4·H2O", "space_group": "C2/c", "property": "electric field gradients and quadrupole couplings", "method": {"name": "r²SCAN+rVV10", "program": "dft", "known_error": "These runs use's own PAW data, which differ from the ground state's."}, "notes": ["The gradients are for atoms at rest. Vzz is the tensor's principal value of largest size. A coupling is the size of eQVzz/h, for the isotope's tabulated quadrupole moment Q (Stone, IAEA, INDC(NDS)-0833, 2021). A site's number counts its element's sites in the structure's order.", "Spin–orbit coupling is left out, which can move the gradients at and beside Au. In our tests it moved some heavy elements' by next to nothing, and Bi's in Bi₂Se₃ by over half.", "Our tests had no ²H, and no ¹⁴N in a molecule. Where water or a CH₃, NH₃ or NH₄ group turns, a measured coupling is an average, and can be far smaller.", "The remaining notes are on the crystal's structure and ground state.", "In a crystal of molecules, the gap in r²SCAN+rVV10 was typically 35 to 45% narrower than by G₀W₀ in our tests."], "caution": "Some of these results are doubtful; see the notes after them.", "structure": {"cell": {"a": 11.919, "b": 8.364, "c": 12.102, "beta": 117.28}, "sites": [["Au", "4c", 0.25, 0.25, 0], ["N", "8f", 0.0465, 0.4697, 0.8975], ["N", "8f", 0.2192, 0.1986, 0.7561], ["H", "4a", 0, 0, 0], ["H", "8f", 0.0468, 0.087, 0.3873], ["H", "8f", 0.071, 0.2436, 0.2639], ["H", "8f", 0.1395, 0.114, 0.5335], ["O", "4e", 0, 0.1746, 0.25], ["O", "8f", 0.0638, 0.4935, 0.1668], ["O", "8f", 0.0678, 0.3119, 0.9033], ["O", "8f", 0.0807, 0.0387, 0.4719], ["O", "8f", 0.1341, 0.4395, 0.4535], ["O", "8f", 0.1472, 0.0991, 0.7589], ["O", "8f", 0.2165, 0.2076, 0.1455], ["O", "8f", 0.2424, 0.2253, 0.6687]], "relaxed_in": "r²SCAN+rVV10", "starting_structure": "a calculated one from the Materials Project"}, "values": {"sites": {"Au": {"Vzz_1e21_V_per_m2": 2.11, "asymmetry": 0.89, "Vzz_axis": "at 31° to its shortest bond (to O)", "isotope": "197Au", "quadrupole_coupling_size_MHz": 28.0, "highest_NQR_line_MHz": 15.7}, "N1": {"Vzz_1e21_V_per_m2": 1.45, "asymmetry": 0.38, "isotope": "14N", "quadrupole_coupling_size_MHz": 0.716, "highest_NQR_line_MHz": 0.606}, "N2": {"Vzz_1e21_V_per_m2": 1.5, "asymmetry": 0.16, "isotope": "14N", "quadrupole_coupling_size_MHz": 0.742, "highest_NQR_line_MHz": 0.585}, "H1": {"Vzz_1e21_V_per_m2": -0.3, "asymmetry": 0.5, "isotope": "2H", "quadrupole_coupling_size_MHz": 0.021, "highest_NQR_line_MHz": 0.018}, "H2": {"Vzz_1e21_V_per_m2": 2.61, "asymmetry": 0.14, "isotope": "2H", "quadrupole_coupling_size_MHz": 0.18, "highest_NQR_line_MHz": 0.142}, "H3": {"Vzz_1e21_V_per_m2": 3.7, "asymmetry": 0.09, "isotope": "2H", "quadrupole_coupling_size_MHz": 0.256, "highest_NQR_line_MHz": 0.197}, "H4": {"Vzz_1e21_V_per_m2": 3.22, "asymmetry": 0.12, "isotope": "2H", "quadrupole_coupling_size_MHz": 0.223, "highest_NQR_line_MHz": 0.174}, "O1": {"Vzz_1e21_V_per_m2": -12.1, "asymmetry": 0.98, "isotope": "17O", "quadrupole_coupling_size_MHz": 7.47, "highest_NQR_line_MHz": 1.98}, "O2": {"Vzz_1e21_V_per_m2": 19.7, "asymmetry": 0.99, "isotope": "17O", "quadrupole_coupling_size_MHz": 12.2, "highest_NQR_line_MHz": 3.23}, "O3": {"Vzz_1e21_V_per_m2": 20.7, "asymmetry": 0.43, "isotope": "17O", "quadrupole_coupling_size_MHz": 12.8, "highest_NQR_line_MHz": 3.72}, "O4": {"Vzz_1e21_V_per_m2": -12.4, "asymmetry": 0.59, "isotope": "17O", "quadrupole_coupling_size_MHz": 7.66, "highest_NQR_line_MHz": 2.17}, "O5": {"Vzz_1e21_V_per_m2": -20.1, "asymmetry": 0.9, "isotope": "17O", "quadrupole_coupling_size_MHz": 12.5, "highest_NQR_line_MHz": 3.35}, "O6": {"Vzz_1e21_V_per_m2": -20.4, "asymmetry": 0.82, "isotope": "17O", "quadrupole_coupling_size_MHz": 12.6, "highest_NQR_line_MHz": 3.43}, "O7": {"Vzz_1e21_V_per_m2": 20.8, "asymmetry": 0.41, "isotope": "17O", "quadrupole_coupling_size_MHz": 12.8, "highest_NQR_line_MHz": 3.74}, "O8": {"Vzz_1e21_V_per_m2": 20.1, "asymmetry": 0.8, "isotope": "17O", "quadrupole_coupling_size_MHz": 12.4, "highest_NQR_line_MHz": 3.4}}}, "ground_state": {"method": "r²SCAN+rVV10", "program": "dft", "energy_above_hull_meV_per_atom": 0, "magnetic_order": "none"}, "notes_on_the_results": {"notes": ["By Löwdin's projections in the DFT code, Au's d orbitals hold 9.00 electrons, and dxy + dx²−y² − (dxz + dyz)/2 − dz² is +0.17, with z along the axis of Vzz. These counts move charge from anions to cations, so they compare only between sites with like neighbours, and to about 0.03 electron. A positive imbalance makes Vzz more positive, but uneven p orbitals, which aren't counted, often outweigh it.", "The gradient at Au is less sure than the known error says. Those of linear gold(I) were 11 to 38% too small, and those of square-planar gold(III) up to 1.9 mm/s off, most of all where the measured one is near zero.", "Where the asymmetry is near 1, Vzz's sign and axis say little."]}, "run_times": {"this_property": ["r²SCAN+rVV10 single point with electric field gradients (54 atoms, 75 k-points): 39 s on 4 vCPUs (Intel Xeon).", "r²SCAN+rVV10 single point (54 atoms, 75 k-points): 20 s on 16 vCPUs (AMD EPYC).", "Together these used 7.9 vCPU-minutes."]}}